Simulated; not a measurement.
{"material": "amorphous Co₆₂B₁₇Fe₁₄Ni₇", "nominal_atomic_percent": {"B": 17.0, "Co": 62.0, "Fe": 14.0, "Ni": 7.0}, "how_its_cells_were_made": "The learned potential PET-OMat-S 1.0 cooled 4 melts of about 100 atoms (starting temperature 2700 K) at 73 to 75 K/ps, with its pressure corrected to DFT's, to 45% of their starting temperature, and then to 300 K in a few ps. VASP, in r²SCAN at one k-point, with collinear spin from a ferromagnetic start, then relaxed each glass's atoms and volume at 0 K. So fast a quench leaves more disorder than a real glass has, and the composition may really crystallise or unmix.", "cell": "Number 1 of 4. One cell's values scatter about the glass's.", "atoms_in_the_cell": {"B": 17, "Co": 61, "Fe": 14, "Ni": 7}, "structure": {"method": "A learned potential's quench, relaxed in r²SCAN by VASP.", "cubic_cell_side_angstrom": 9.991, "positions_angstrom": {"B": [[8.86, 9.74, 3.51], [2.64, 6.31, 2.74], [1.44, 7.73, 4.95], [4.25, 3.3, 1.68], [2.07, 1.63, 9.4], [4.3, 1.87, 4.27], [6.89, 0.95, 5.83], [6.55, 3.43, 9.08], [1.69, 9.12, 1.85], [2.98, 5.8, 7.3], [8.18, 5.88, 8.09], [1.57, 3.56, 4.14], [4.08, 5.51, 8.79], [6.74, 8.21, 0.89], [9.25, 8.72, 9.08], [6.04, 0.16, 8.69], [6.53, 5.07, 3.13]], "Co": [[4.19, 8.8, 8.5], [2.65, 2.07, 3.14], [0.62, 7.84, 0.48], [4.69, 6.15, 3.16], [7.11, 4.35, 7.21], [1.11, 6.64, 6.69], [9.4, 5.69, 1.27], [2.73, 7.05, 9.09], [0.16, 0.54, 9.34], [3.53, 9.86, 2.61], [6.8, 6.2, 1.53], [8.68, 1.96, 1.14], [6.59, 8.16, 8.46], [2.14, 4.75, 8.78], [5.04, 7.27, 0.1], [9.63, 9.63, 1.66], [5.87, 2.74, 5.44], [7.48, 4.29, 4.76], [8.28, 2.16, 8.82], [5.17, 3.73, 3.42], [1.09, 8.45, 8.27], [6.17, 3.86, 1.18], [9.36, 7.82, 4.81], [3.68, 1.48, 0.87], [0.79, 7.45, 2.78], [9.16, 0.66, 5.29], [9.65, 3.51, 4.76], [5.49, 5.27, 5.31], [2.97, 8.11, 6.51], [4.12, 1.58, 6.37], [3.06, 7.92, 3.85], [5.19, 9.6, 0.62], [3.4, 3.49, 5.12], [9.93, 1.71, 3.27], [6.98, 6.76, 4.14], [5.55, 9.58, 6.73], [8.11, 3.77, 2.46], [1.48, 4.32, 6.23], [2.91, 4.43, 2.9], [4.17, 1.14, 8.66], [5.48, 0.29, 4.4], [6.94, 6.77, 6.52], [0.7, 9.25, 6.17], [0.18, 6.07, 8.92], [5.03, 7.83, 5.14], [4.79, 6.8, 7.36], [3.16, 7.72, 1.41], [7.53, 1.85, 3.87], [6.11, 5.46, 9.08], [8.19, 4.53, 9.73], [0.53, 3.8, 2.31], [9.59, 4.06, 7.64], [0.29, 1.75, 7.36], [8.18, 7.16, 9.8], [9.03, 5.68, 5.93], [2.4, 3.39, 0.78], [1.2, 5.65, 4.24], [7.17, 0.06, 2.28], [3.15, 9.98, 5.05], [6.22, 1.68, 0.15], [4.1, 5.31, 0.9]], "Fe": [[8.15, 0.07, 7.5], [1.12, 9.67, 3.76], [2.35, 0.29, 7.49], [5.54, 8.33, 2.74], [2.52, 9.57, 9.98], [7.77, 9.84, 9.97], [8.27, 7.86, 2.44], [0.32, 3.21, 9.75], [4.61, 4.15, 7.18], [2.45, 2.78, 7.68], [1.54, 1.75, 5.35], [7.34, 9.03, 4.84], [1.26, 1.28, 1.38], [4.45, 3.41, 9.45]], "Ni": [[9.01, 5.69, 3.5], [8.16, 2.47, 6.34], [5.35, 1.63, 2.45], [3.25, 5.97, 5.37], [8.92, 7.69, 7.4], [6.19, 1.95, 7.67], [1.68, 5.7, 1.07]]}}, "density": {"method": "The volume that VASP's r²SCAN gave after the learned potential's quench.", "known_error": "Against 31 measured amorphous metals it was 3% high on average, and its root-mean-square error in a change was 9%.", "g_per_cm3": 8.28}}